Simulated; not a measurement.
{"formula": "WMo2Te4Se2", "space_group": "P3m1", "property": "band gap", "method": {"name": "HSE06, without phonons or spin–orbit coupling, but for the values that name the coupling", "program": "dft", "known_error": "In our tests on 27 semiconductors to which it gave under 1 eV, HSE06 missed the measured gap by 0.2 eV on average."}, "notes": ["The change that spin–orbit coupling makes to the gap is from HSE06 made self-consistent with it.", "The gap with the coupling is the one to compare with measurement.", "In our tests on 16 gaps under 4 eV, HSE06 with the coupling was 0.2 eV narrower than measured on average, and it can be 1 eV narrower in an ionic crystal."], "caution": "Some of these results are doubtful; see the notes after them.", "structure": {"cell": {"a": 3.457, "c": 21.421}, "sites": [["W", "1a", 0, 0, 0], ["Mo", "1a", 0, 0, 0.348], ["Mo", "1b", "1/3", "2/3", 0.6647], ["Te", "1a", 0, 0, 0.5794], ["Te", "1a", 0, 0, 0.7499], ["Te", "1b", "1/3", "2/3", 0.0855], ["Te", "1b", "1/3", "2/3", 0.9144], ["Se", "1b", "1/3", "2/3", 0.2728], ["Se", "1b", "1/3", "2/3", 0.4232]], "relaxed_in": "r²SCAN+rVV10", "starting_structure": "a calculated one from the Alexandria database"}, "values": {"band_gap_eV": 0.46, "gap_type": "direct", "valence_top_at": "H", "conduction_bottom_at": "H", "least_direct_gap_eV": 0.46, "band_gap_with_spin_orbit_eV": 0.13, "least_direct_gap_with_spin_orbit_eV": 0.13}, "ground_state": {"method": "r²SCAN+rVV10", "program": "dft", "energy_above_hull_meV_per_atom": 65, "band_gap_eV": 0.25, "band_gap_with_spin_orbit_eV": 0.0, "magnetic_order": "none"}, "notes_on_the_results": {"notes": ["The conduction bands are as low at K, to within 0.01 eV.", "In so narrow a gap the coupling may have inverted the bands, which this calculation doesn't check.", "The remaining notes are on the crystal's structure and ground state.", "Another structure of this formula, one from the Materials Project in space group P3m1 too but with its atoms arranged differently, lies 24 meV per atom below the crystal."]}, "run_times": {"this_property": ["HSE06 single point with band energies, 4 runs (9 atoms): from 41 s (49 k-points, bands at 4 k-points) to 2.5 min (144 k-points, bands at 3 k-points) on 16 vCPUs, summing to 5.3 min.", "HSE06 single point, 2 runs (9 atoms): 22 s (49 k-points) and 41 s (144 k-points) on 16 vCPUs.", "HSE06+SOC single point with band energies, 2 runs (9 atoms, 49 k-points): 3.1 min (bands at 2 k-points) and 6.3 min (bands at 4 k-points) on 32 vCPUs (Intel Xeon).", "Together these used 6.8 vCPU-hours."]}}